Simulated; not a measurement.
{"formula": "Tl2ZnPdF6", "space_group": "P4/mmm", "property": "orbital make-up of the electronic states", "method": {"name": "r²SCAN, with Löwdin's projections of the states", "program": "our DFT code", "known_error": "In our tests on 61 crystals, our DFT code and VASP agreed within 0.05 eV on a centre and 1 point on a share nine times in ten, but another choice of orbitals often changes a share by 10 to 60% of itself, and typically moves a centre by 0.1 eV, or by 0.3 for an early metal's d and 0.7 for a metal's p."}, "notes": ["Our DFT code projects the states on free atoms' orbitals, made orthogonal by Löwdin's method, and our own script averages over energy, so counts and shares are approximate.", "A shell's centre is the mean energy of the middle 80% of its filled states, over all its element's atoms, and its marks are the means around their 10% and 90% points. Its count includes its share of the bonds, so a formally empty shell has one too.", "What a shell has below the lowest energy that is counted, as in the 2s bands of N, O and F, is left out, so its count can be short.", "In our tests against measurement (in arXiv:1505.05245 and arXiv:2007.11150), r²SCAN put the d states of Zn and Cd 1.6 to 3.2 eV too high.", "Energies are from the valence-band top, and states are counted down to −12 eV, or −17 for Tl 6s and Zn 3d. A shell may have gaps between its marks, so its centre is a mean and needn't be a level. Weight in a distant band can pull a mark far out, and the centre too.", "The shares of the highest filled and the lowest empty state are means over any states that are degenerate with them. Those within 0.3 eV can differ, since a flatter band nearby can outweigh that state.", "The rest of the states lies in shells that aren't named, such as most elements' outer s, or in no orbital, as between the atoms. Most metals' empty p shells aren't projected on, so their neighbours' counts and shares take in part of that weight.", "These states are calculated without spin–orbit coupling, which would split Tl 6p.", "The remaining notes are on the crystal's structure and ground state.", "r²SCAN can choose the wrong magnetic order, or give one to a crystal that really has none."], "caution": "The crystal's structure or ground state is in some doubt; see the notes after the results.", "values": {"filled_shells": {"Tl 6s": {"electrons_per_atom": 1.9, "centre_eV": -2.7, "lower_mark_eV": -5.6, "upper_mark_eV": -1.1}, "Tl 6p": {"electrons_per_atom": 0.4, "centre_eV": -4.07, "lower_mark_eV": -5.6, "upper_mark_eV": -2.1}, "Zn 3d": {"electrons_per_atom": 10.0, "centre_eV": -4.65, "lower_mark_eV": -6.0, "upper_mark_eV": -2.7}, "Pd 4d": {"electrons_per_atom": 8.3, "centre_eV": -1.75, "lower_mark_eV": -5.5, "upper_mark_eV": -0.5}, "F 2p": {"electrons_per_atom": 5.7, "centre_eV": -3.86, "lower_mark_eV": -5.9, "upper_mark_eV": -1.9}}, "shares_within_0.3_eV_of_the_valence_band_top_percent": {"Pd 4d": 62, "F 2p": 33, "Zn 3d": 1, "the rest": 4}, "shares_within_0.3_eV_of_the_conduction_band_bottom_percent": {"Pd 4d": 73, "F 2p": 18, "Tl 6p": 1, "the rest": 7}, "shares_of_the_highest_filled_state_percent": {"Pd 4d": 60, "F 2p": 36, "the rest": 4}, "shares_of_the_lowest_empty_state_percent": {"Pd 4d": 77, "F 2p": 17, "the rest": 5}}, "structure": {"cell": {"a": 4.236, "c": 8.36}, "sites": [["Tl", "2g", 0, 0, 0.2445], ["Zn", "1c", 0.5, 0.5, 0], ["Pd", "1d", 0.5, 0.5, 0.5], ["F", "2e", 0, 0.5, 0.5], ["F", "2f", 0, 0.5, 0], ["F", "2h", 0.5, 0.5, 0.2362]], "relaxed_in": "r²SCAN", "starting_structure": "a calculated one, made by putting other elements into a structure from the Materials Project or the Crystallography Open Database and relaxing it with the learned potential PET-OMat"}, "ground_state": {"method": "r²SCAN", "program": "our DFT code", "energy_above_hull_meV_per_atom": 8, "magnetic_order": "antiferromagnetic"}, "notes_on_the_results": {"notes": ["The remaining notes are on the crystal's structure and ground state.", "Without a U, the gap in r²SCAN of a compound with moments on an open d shell can be several times too narrow."]}, "run_times": {"this_property": ["Our DFT code, r²SCAN single point with density of states (20 atoms, 75 k-points, 700-point k-mesh for the density of states, spin-polarised): 61 s on 16 vCPUs (Intel Xeon)."]}}